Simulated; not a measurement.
{"formula": "V3(PO4)2", "space_group": "P-1", "property": "electric field gradients and quadrupole couplings", "method": {"name": "r²SCAN+U (U = 1 eV on V)", "program": "dft", "known_error": "In our tests on 74 crystals, none a known magnet or with a U, 83 quadrupole couplings lay typically 10% from the measured ones, but small ones can be far off, and in four salts with nearly degenerate d orbitals Fe's Mössbauer splittings were mostly 1.6 to 3 times too large."}, "notes": ["The gradients are for atoms at rest. Vzz is the tensor's principal value of largest size. A coupling is the size of eQVzz/h, for the isotope's tabulated quadrupole moment Q (Stone, IAEA, INDC(NDS)-0833, 2021). A site's number counts its element's sites in the structure's order.", "The gradients are those of the magnetic state, whose order, uneven filling of the orbitals or slight distortion can give a site a gradient or an asymmetry that the structure's symmetry forbids. Where it makes a site's atoms differ, the largest is given. An NQR line leaves out the hyperfine field of that order, which would split it.", "The remaining notes are on the crystal's structure and ground state.", "In our tests on oxides, the gap in r²SCAN with a U missed measured ones by 0.5 eV on average, and was about as often too wide as too narrow.", "r²SCAN+U can choose the wrong magnetic order, or give one to a crystal that really has none."], "caution": "Some of these results are doubtful; see the notes after them.", "values": {"sites": {"V1": {"Vzz_1e21_V_per_m2": 9.62, "asymmetry": 0.21, "Vzz_axis": "towards a neighbouring O", "isotope": "51V", "quadrupole_coupling_size_MHz": 12.1, "highest_NQR_line_MHz": 2.58}, "V2": {"Vzz_1e21_V_per_m2": -2.07, "asymmetry": 0.65, "Vzz_axis": "towards a neighbouring O", "isotope": "51V", "quadrupole_coupling_size_MHz": 2.61, "highest_NQR_line_MHz": 0.533}, "V3": {"Vzz_1e21_V_per_m2": -5.7, "asymmetry": 0.91, "Vzz_axis": "towards a neighbouring O", "isotope": "51V", "quadrupole_coupling_size_MHz": 7.17, "highest_NQR_line_MHz": 1.4}, "V4": {"Vzz_1e21_V_per_m2": -3.17, "asymmetry": 0.73, "Vzz_axis": "towards a neighbouring O", "isotope": "51V", "quadrupole_coupling_size_MHz": 3.98, "highest_NQR_line_MHz": 0.805}, "V5": {"Vzz_1e21_V_per_m2": 1.68, "asymmetry": 0.52, "Vzz_axis": "at 84° to its shortest bond (to O)", "isotope": "51V", "quadrupole_coupling_size_MHz": 2.12, "highest_NQR_line_MHz": 0.441}, "V6": {"Vzz_1e21_V_per_m2": 4.15, "asymmetry": 0.49, "Vzz_axis": "towards a neighbouring O", "isotope": "51V", "quadrupole_coupling_size_MHz": 5.21, "highest_NQR_line_MHz": 1.09}, "P1": {"Vzz_1e21_V_per_m2": 2.3, "asymmetry": 0.89}, "P2": {"Vzz_1e21_V_per_m2": 0.37, "asymmetry": 0.33}, "P3": {"Vzz_1e21_V_per_m2": -1.05, "asymmetry": 0.92}, "P4": {"Vzz_1e21_V_per_m2": -1.45, "asymmetry": 0.88}, "O1": {"Vzz_1e21_V_per_m2": 9.02, "asymmetry": 0.34, "isotope": "17O", "quadrupole_coupling_size_MHz": 5.59, "highest_NQR_line_MHz": 1.64}, "O2": {"Vzz_1e21_V_per_m2": 8.86, "asymmetry": 0.44, "isotope": "17O", "quadrupole_coupling_size_MHz": 5.49, "highest_NQR_line_MHz": 1.59}, "O3": {"Vzz_1e21_V_per_m2": 8.71, "asymmetry": 0.75, "isotope": "17O", "quadrupole_coupling_size_MHz": 5.39, "highest_NQR_line_MHz": 1.49}, "O4": {"Vzz_1e21_V_per_m2": 9.99, "asymmetry": 0.52, "isotope": "17O", "quadrupole_coupling_size_MHz": 6.19, "highest_NQR_line_MHz": 1.77}, "O5": {"Vzz_1e21_V_per_m2": 9.25, "asymmetry": 0.06, "isotope": "17O", "quadrupole_coupling_size_MHz": 5.73, "highest_NQR_line_MHz": 1.72}, "O6": {"Vzz_1e21_V_per_m2": 7.89, "asymmetry": 0.22, "isotope": "17O", "quadrupole_coupling_size_MHz": 4.88, "highest_NQR_line_MHz": 1.45}, "O7": {"Vzz_1e21_V_per_m2": 9.21, "asymmetry": 0.55, "isotope": "17O", "quadrupole_coupling_size_MHz": 5.7, "highest_NQR_line_MHz": 1.63}, "O8": {"Vzz_1e21_V_per_m2": 8.27, "asymmetry": 0.63, "isotope": "17O", "quadrupole_coupling_size_MHz": 5.12, "highest_NQR_line_MHz": 1.44}, "O9": {"Vzz_1e21_V_per_m2": 8.29, "asymmetry": 0.64, "isotope": "17O", "quadrupole_coupling_size_MHz": 5.13, "highest_NQR_line_MHz": 1.44}, "O10": {"Vzz_1e21_V_per_m2": 9.45, "asymmetry": 0.52, "isotope": "17O", "quadrupole_coupling_size_MHz": 5.85, "highest_NQR_line_MHz": 1.67}, "O11": {"Vzz_1e21_V_per_m2": 9.15, "asymmetry": 0.5, "isotope": "17O", "quadrupole_coupling_size_MHz": 5.66, "highest_NQR_line_MHz": 1.63}, "O12": {"Vzz_1e21_V_per_m2": 8.67, "asymmetry": 0.27, "isotope": "17O", "quadrupole_coupling_size_MHz": 5.37, "highest_NQR_line_MHz": 1.59}, "O13": {"Vzz_1e21_V_per_m2": 9.09, "asymmetry": 0.44, "isotope": "17O", "quadrupole_coupling_size_MHz": 5.62, "highest_NQR_line_MHz": 1.63}, "O14": {"Vzz_1e21_V_per_m2": 8.17, "asymmetry": 0.66, "isotope": "17O", "quadrupole_coupling_size_MHz": 5.06, "highest_NQR_line_MHz": 1.42}, "O15": {"Vzz_1e21_V_per_m2": 8.93, "asymmetry": 0.39, "isotope": "17O", "quadrupole_coupling_size_MHz": 5.53, "highest_NQR_line_MHz": 1.61}, "O16": {"Vzz_1e21_V_per_m2": 8.51, "asymmetry": 0.27, "isotope": "17O", "quadrupole_coupling_size_MHz": 5.27, "highest_NQR_line_MHz": 1.56}}}, "structure": {"cell": {"a": 8.647, "b": 9.225, "c": 9.473, "alpha": 116.65, "beta": 92.74, "gamma": 113.2}, "sites": [["V", "2i", 0.0068, 0.2711, 0.0352], ["V", "2i", 0.0712, 0.3464, 0.3904], ["V", "2i", 0.1148, 0.1789, 0.6495], ["V", "2i", 0.3956, 0.4758, 0.2354], ["V", "2i", 0.4026, 0.7992, 0.8243], ["V", "2i", 0.4811, 0.1085, 0.6726], ["P", "2i", 0.1752, 0.6874, 0.4323], ["P", "2i", 0.2357, 0.0603, 0.8948], ["P", "2i", 0.2773, 0.562, 0.9467], ["P", "2i", 0.3161, 0.1722, 0.3999], ["O", "2i", 0.0054, 0.7018, 0.4233], ["O", "2i", 0.072, 0.8803, 0.8452], ["O", "2i", 0.1179, 0.3746, 0.8867], ["O", "2i", 0.1299, 0.0387, 0.3868], ["O", "2i", 0.1587, 0.5101, 0.2793], ["O", "2i", 0.191, 0.652, 0.5786], ["O", "2i", 0.2219, 0.2196, 0.0339], ["O", "2i", 0.2216, 0.7051, 0.9574], ["O", "2i", 0.2467, 0.0785, 0.7418], ["O", "2i", 0.307, 0.3228, 0.3729], ["O", "2i", 0.3272, 0.855, 0.4516], ["O", "2i", 0.3776, 0.5454, 0.8131], ["O", "2i", 0.3918, 0.6252, 0.1121], ["O", "2i", 0.4016, 0.0543, 0.9497], ["O", "2i", 0.4089, 0.0795, 0.2845], ["O", "2i", 0.4154, 0.2602, 0.5823]], "relaxed_in": "r²SCAN+U (U = 1 eV on V)", "starting_structure": "a calculated one from the Materials Project"}, "ground_state": {"method": "r²SCAN+U", "program": "dft", "energy_above_hull_meV_per_atom": 49, "magnetic_order": "antiferromagnetic"}, "notes_on_the_results": {"notes": ["By Löwdin's projections, V1's d orbitals hold 3.51 electrons, and dxy + dx²−y² − (dxz + dyz)/2 − dz² is +0.12, with z along the axis of Vzz; V3's d orbitals hold 3.51 electrons, and dxy + dx²−y² − (dxz + dyz)/2 − dz² is −0.06, with z along the axis of Vzz; V6's d orbitals hold 3.52 electrons, and dxy + dx²−y² − (dxz + dyz)/2 − dz² is +0.04, with z along the axis of Vzz. These counts move charge from anions to cations, so they compare only between sites with like neighbours, and to about 0.03 electron. A positive imbalance makes Vzz more positive, but uneven p orbitals, which aren't counted, often outweigh it.", "Where the asymmetry is near 1, Vzz's sign and axis say little.", "The remaining notes are on the crystal's structure and ground state.", "Another structure of this formula, one from the Materials Project in space group P2_1/c, lies 26 meV per atom below the crystal."]}, "run_times": {"this_property": ["r²SCAN+U single point with electric field gradients (104 atoms, 40 k-points, spin-polarised): 6.3 min on 32 vCPUs (Intel Xeon).", "r²SCAN+U single point (104 atoms, 40 k-points, spin-polarised): 4.4 min on 32 vCPUs (AMD EPYC).", "Together these used 5.7 vCPU-hours."]}}